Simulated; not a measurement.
{"formula": "Bi4Ru6O19", "space_group": "P1", "property": "a calculation that gave no result", "of": {"calculation": "small strains"}, "method": {"name": "small strains, for the crystal as relaxed in r²SCAN", "program": "The DFT code for the ground state"}, "notes": ["The remaining notes are on the crystal's structure and ground state.", "The magnetic orders were compared without spin–orbit coupling, which is strong on Ru, and can change which is lowest.", "r²SCAN can choose the wrong magnetic order, or give one to a crystal that really has none."], "caution": "The crystal's structure or ground state is in some doubt; see the notes after the results.", "structure": {"cell": {"a": 7.716, "b": 7.771, "c": 7.792, "alpha": 109.41, "beta": 109.27, "gamma": 109.14}, "sites": [["Bi", "1a", 0, 0, 0], ["Bi", "1a", 0.0005, 0.2897, 0.6867], ["Bi", "1a", 0.2981, 0.5948, 0.2796], ["Bi", "1a", 0.6106, 0.3103, 0.0102], ["Ru", "1a", 0.1181, 0.9284, 0.4788], ["Ru", "1a", 0.3461, 0.7977, 0.8414], ["Ru", "1a", 0.4798, 0.4294, 0.6225], ["Ru", "1a", 0.4884, 0.1555, 0.3514], ["Ru", "1a", 0.6239, 0.7993, 0.1186], ["Ru", "1a", 0.8455, 0.6615, 0.4906], ["O", "1a", 0.0349, 0.2995, 0.9879], ["O", "1a", 0.0466, 0.6735, 0.726], ["O", "1a", 0.2573, 0.9186, 0.3099], ["O", "1a", 0.2824, 0.236, 0.6694], ["O", "1a", 0.3026, 0.2896, 0.309], ["O", "1a", 0.3101, 0.561, 0.6169], ["O", "1a", 0.311, 0.6295, 0.9872], ["O", "1a", 0.3486, 0.9335, 0.683], ["O", "1a", 0.3551, 0.0467, 0.0436], ["O", "1a", 0.5961, 0.6017, 0.2374], ["O", "1a", 0.6351, 0.0012, 0.3592], ["O", "1a", 0.645, 0.5848, 0.9229], ["O", "1a", 0.6553, 0.2936, 0.655], ["O", "1a", 0.6623, 0.9734, 0.9835], ["O", "1a", 0.6797, 0.6584, 0.6198], ["O", "1a", 0.7138, 0.3573, 0.3437], ["O", "1a", 0.9274, 0.9627, 0.2717], ["O", "1a", 0.9758, 0.618, 0.3089], ["O", "1a", 0.9781, 0.9736, 0.6535]], "relaxed_in": "r²SCAN", "starting_structure": "a calculated one from the Alexandria database"}, "ground_state": {"method": "r²SCAN", "program": "dft", "energy_above_hull_meV_per_atom": 77, "magnetic_order": "antiferromagnetic"}, "notes_on_the_results": {"notes": ["A strained cell's calculation didn't finish.", "The remaining notes are on the crystal's structure and ground state.", "The crystal's relaxation began in space group I23 with 29 atoms in the primitive cell, and didn't keep that symmetry.", "Against the structure on which the magnetic orders were first compared, the lowest one's relaxation strains the crystal by up to 1.4% and shifts atoms by up to 0.60 Å.", "The ground state's band edges weren't searched for again with spin–orbit coupling, so its gap with that may be too wide.", "Without a U, the gap in r²SCAN of a compound with moments on an open d shell can be several times too narrow."]}, "run_times": {"this_calculation": ["r²SCAN relaxation in a fixed cell for the elastic constants (58 atoms, 144 k-points, spin-polarised, 20 steps): 2.3 h on 32 vCPUs (AMD EPYC).", "r²SCAN relaxation in a fixed cell for the elastic constants, unfinished (58 atoms, 144 k-points, spin-polarised): 12 h on 16 vCPUs (AMD EPYC).", "Together these used 262 vCPU-hours."]}}